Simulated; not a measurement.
{"formula": "Na2TlPaTe4", "space_group": "P2/m", "property": "relaxed structure and formation energy", "method": {"name": "r²SCAN+rVV10", "program": "dft", "known_error": "On compounds of Pa to Cm in our tests, with or without rVV10, it missed over 50 measured formation enthalpies by 0.07 to 0.08 eV per atom and 147 volumes by 2.2% on average. Its competing phases and elements may have used any of our builds. Put on one zero, their energies agreed within 0.13 meV per atom in nine of ten, but about one magnetic run in fifty ended in another state."}, "notes": ["A learned potential took the relaxation's first steps, and DFT finished it. No distortion of lower symmetry was looked for, except any that an order of spins or orbitals brings, so the crystal may be unstable against one.", "The values with spin–orbit coupling rest on a further run, with no atom moved. All the others leave it out. With Pa to Cm we haven't tested the coupling's effect on the formation energy against measurement, and it can differ much between functionals and between programs.", "The hull is built from a list of measured and predicted phases of these elements, in the same method. Most of those were relaxed by a learned potential and then loosely by DFT, which in a few left the potential's cell as it was.", "In our tests the cohesive energies of Th to Cm missed by up to 1 eV per atom.", "Without spin–orbit coupling, which lowers free atoms of Tl, Pb, Bi and Po, the cohesive energy is too high.", "A label such as Na1 counts that element's sites, in the structure's order.", "The formation energy is relative to bcc Na, hcp Tl, tetragonal Pa and trigonal Te.", "Our list of phases has no other structure of this formula, so none was compared.", "Few compounds of Pa have been made, so a missing competing phase is likelier than usual.", "Protactinium has no stable isotope, so this crystal is radioactive.", "Its two gaps alone don't show whether spin–orbit coupling has inverted the bands.", "With spin–orbit coupling a gap in r²SCAN+rVV10 is usually too narrow, unless the bands are inverted, so it needn't be nearer the real one than the gap without."], "caution": "Some of these results are doubtful; see the notes after them.", "values": {"formation_energy_eV_per_atom": -0.921, "energy_above_hull_meV_per_atom": 33, "cohesive_energy_eV_per_atom": 3.61, "band_gap_eV": 0.36, "gap_is_direct": false, "least_direct_gap_eV": 0.58, "density_g_per_cm3": 6.22, "volume_Å3_per_atom": 33.11, "magnetic_order": "none", "formation_energy_with_spin_orbit_eV_per_atom": -0.917, "band_gap_with_spin_orbit_eV": 0.17, "least_direct_gap_with_spin_orbit_eV": 0.47, "dimensions_of_bonding": 3, "is_polar": false, "nearest_neighbours_Å": {"Pa–Te": 2.93, "Na–Te": 3.14, "Tl–Te": 3.29}, "neighbours": {"Na1": "6 Te (4 at 3.37 and 2 at 3.49 Å) [NaTe₆ octahedron, angles 84 to 96°]", "Na2": "6 Te (2 at 3.14 and 4 at 3.15 Å) [NaTe₆ octahedron, angles 86 to 94°]", "Tl": "6 Te (2 at 3.29 and 4 at 3.31 Å) [TlTe₆ octahedron, angles 79 to 101°]", "Pa": "6 Te (2 at 2.93 and 4 at 3.08 Å) [PaTe₆ octahedron, angles 86 to 94°]", "Te1": "1 Pa at 2.93 Å, 3 Na (2 at 3.15 and 1 at 3.49 Å) and 2 Tl at 3.31 Å", "Te2": "2 Pa at 3.08 Å, 3 Na (1 at 3.14 and 2 at 3.37 Å) and 1 Tl at 3.29 Å"}, "lowest_mixture_of_other_formulas": [{"formula": "Na3PaTe4", "space_group": "P2/c", "share_of_atoms": 0.667, "formation_energy_eV_per_atom": -1.119, "structure_is_from": "Alexandria"}, {"formula": "Tl5Te3", "space_group": "I4/mcm", "share_of_atoms": 0.167, "formation_energy_eV_per_atom": -0.338, "structure_is_from": "the Materials Project"}, {"formula": "TlPa2Te5", "space_group": "I4/mcm", "share_of_atoms": 0.167, "formation_energy_eV_per_atom": -0.913, "structure_is_from": "Alexandria"}], "energy_above_that_mixture_meV_per_atom": 33}, "structure": {"cell": {"a": 7.548, "b": 4.518, "c": 8.213, "beta": 108.95}, "sites": [["Na", "1a", 0, 0, 0], ["Na", "1f", 0, 0.5, 0.5], ["Tl", "1e", 0.5, 0.5, 0], ["Pa", "1g", 0.5, 0, 0.5], ["Te", "2m", 0.2623, 0, 0.7195], ["Te", "2n", 0.2665, 0.5, 0.276]], "relaxed_in": "r²SCAN+rVV10", "before_relaxation": {"source": "a calculated one from the Alexandria database", "space_group": "P2/m", "cell": {"a": 7.668, "b": 4.564, "c": 8.321, "beta": 108.85}, "sites": [["Na", "1a", 0, 0, 0], ["Na", "1f", 0, 0.5, 0.5], ["Tl", "1e", 0.5, 0.5, 0], ["Pa", "1g", 0.5, 0, 0.5], ["Te", "2m", 0.2648, 0, 0.7177], ["Te", "2n", 0.2715, 0.5, 0.2797]]}}, "notes_on_the_results": {"notes": ["With a gap as narrow as this crystal's, r²SCAN+rVV10 can put the wrong valley lowest, as it does in Ge.", "Through its 6 Te, Na1 shares edges with 6 Na, 4 Tl and 2 Pa, and corners with 6 Pa. Through its 6 Te, Na2 shares edges with 6 Na, 2 Tl and 4 Pa, and corners with 6 Tl. Through its 6 Te, Tl shares edges with 6 Na, 2 Tl and 4 Pa, and corners with 6 Na. Through its 6 Te, Pa shares edges with 6 Na, 4 Tl and 2 Pa, and corners with 6 Na.", "No lower state came from starting with parallel or opposed spins.", "The band gap is indirect, from the zone-boundary point k = (0, 0, 0.5) to the zone-boundary point k = (0.5, 0.5, −0.5). The least direct gap lies at the zone-boundary point k = (0, 0, 0.5). Here k is in the reciprocal axes of the conventional cell.", "In r²SCAN+rVV10, a gap as narrow as this crystal's is often half the real one, or less."]}, "run_times": {"relaxation_and_ground_state": ["The learned potential PET-MAD, first guess at the structure, which DFT may not use (8 atoms): 11 s on 4 vCPUs (Intel Xeon).", "r²SCAN+rVV10 single point, 9 runs (8 atoms): from 6 s (48 k-points, light settings) to 15 s (50 k-points, spin-polarised, light settings) on 4 vCPUs (Intel Xeon), summing to 79 s.", "r²SCAN+rVV10 single point, 8 runs: from 5 s (16 atoms, 25 k-points, spin-polarised, light settings) to 12 s (8 atoms, 192 k-points) on 16 vCPUs, summing to 61 s.", "r²SCAN+rVV10 relaxation, 2 runs (8 atoms): 9 s (140 k-points, 2 steps) and 10 s (80 k-points, 9 steps) on 16 vCPUs.", "r²SCAN+rVV10 single point with band energies (8 atoms, 96 k-points, bands at 158 k-points): 12 s on 16 vCPUs (Intel Xeon).", "r²SCAN+rVV10 single point with band energies (8 atoms, 96 k-points, bands at 31 k-points): 15 s on 4 vCPUs (Intel Xeon).", "r²SCAN+rVV10+SOC single point with band energies, 2 runs (8 atoms, 50 k-points): 13 s (bands at 12 k-points) and 21 s (with a search for the band edges over many further k-points) on 16 vCPUs (Intel Xeon).", "Together these used 41 vCPU-minutes."]}}